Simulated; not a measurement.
{"formula": "MgVSi2O6", "space_group": "C2/c", "property": "band gap and magnetic moments under pressure", "method": {"name": "r²SCAN+U (U = 1 eV on V), from cells of slightly less and more volume with the shape and atoms relaxed, at 0 K", "program": "dft", "known_error": "In our tests of r²SCAN on nine mostly stiff crystals without moments, the gap's dE/d ln V was on average 1.0 eV from the measured one and its dE/dP 7 meV per GPa, though a soft crystal's error per GPa can be many times that, and those tests say nothing of a magnet's slopes."}, "notes": ["The remaining notes are on the crystal's structure and ground state.", "In our tests on oxides, the gap in r²SCAN with a U missed measured ones by 0.5 eV on average, and was about as often too wide as too narrow.", "r²SCAN+U can choose the wrong magnetic order, or give one to a crystal that really has none."], "caution": "Some of these results are doubtful; see the notes after them.", "structure": {"cell": {"a": 10.124, "b": 8.864, "c": 5.326, "beta": 111.87}, "sites": [["Mg", "4e", 0, 0.237, 0.25], ["V", "4e", 0, 0.5902, 0.25], ["Si", "8f", 0.2056, 0.0898, 0.697], ["O", "8f", 0.1184, 0.2431, 0.6509], ["O", "8f", 0.1226, 0.4018, 0.1743], ["O", "8f", 0.1524, 0.0297, 0.3779]], "relaxed_in": "r²SCAN+U (U = 1 eV on V)", "starting_structure": "a calculated one from the Alexandria database"}, "values": {"gap_slope_with_pressure_meV_per_GPa": -7.3, "gap_slope_with_log_volume_eV": 0.9, "least_direct_gap_slope_with_log_volume_eV": 0.92, "log_moment_slope_with_log_volume": 0.21, "hydrostatic_bulk_modulus_GPa": 122}, "ground_state": {"method": "r²SCAN+U", "program": "dft", "energy_above_hull_meV_per_atom": 21, "band_gap_eV": 2.21, "magnetic_order": "antiferromagnetic"}, "notes_on_the_results": {"notes": ["With 2% less and more volume (steps of 0.02 in ln V), and the shape and atoms relaxed, in the same magnetic order, the pressure changes by +2.59 and −2.31 GPa, which is a bulk modulus of 122 GPa. Each 1% of volume changes a by 0.25%, b by 0.44% and c by 0.36%, and the angles too.", "The r²SCAN+U gap changes by −14 meV when squeezed and by +22 meV when stretched, so dE/d ln V is 0.90 eV and dE/dP is −7.3 meV per GPa. The two sides differ, so that slope is rough.", "The least direct gap changes by −15 meV when squeezed and by +22 meV when stretched, so its dE/d ln V is 0.92 eV and its dE/dP is −7.5 meV per GPa.", "The integral of the spin density's size, which is 0.30 μB per atom, changes by −0.43% when squeezed and by +0.40% when stretched, so d ln m/d ln V is 0.21.", "A slope of under 1 eV in the volume is within the method's error, so even its sign is unsure."]}, "run_times": {"this_property": ["r²SCAN+U relaxation in a fixed cell, 7 runs (20 atoms, 175 k-points, spin-polarised): from 47 s (4 steps) to 68 s (6 steps) on 16 vCPUs (AMD EPYC), summing to 6.7 min.", "r²SCAN+U single point with band energies, 3 runs (20 atoms, 175 k-points, bands at 59 k-points, spin-polarised): 24 to 29 s each on 16 vCPUs (AMD EPYC), summing to 81 s.", "Together these used 2.2 vCPU-hours."]}}